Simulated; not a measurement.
{"formula": "Na5Hf2F13", "space_group": "C2/m", "property": "point defect", "of": {"defect": "interstitial F"}, "method": {"name": "DD-RSH-CAM supercell at one k-point, with the atoms held where r²SCAN left them after a search in PBEsol, and corrected for its size", "program": "VASP 6.6.1, with our DFT code for the band gap and the permittivities, and pydefect 0.10.1 for the correction"}, "notes": ["Charges from +1 to −1 were calculated, in a supercell of 60 atoms whose images lie 9.9 Å apart. There, at one mean-value k-point, away from Γ, VASP relaxed eleven defect structures with PBEsol, and then, with r²SCAN, the best at each charge that the defect held. A relaxation stops, often at its first step in the second functional, once it is predicted to gain under 4 meV more in the first or 8 meV in the second, and that gain is counted. One that runs out of steps may have up to 50 meV left. The size correction (after Kumagai and Oba) uses a static permittivity of 5.8 to 6.8 by axis.", "VASP then ran DD-RSH-CAM on four of the defect's structures and on the perfect cell, with the atoms held. Those are the states that were stable in r²SCAN or might become so, and the hybrid hasn't tested any other charge. The valence-band top is the perfect cell's highest level, moved by r²SCAN's step from its k-point to the true top, and the gap of 13.5 eV is DD-RSH-CAM's by our DFT code. These values leave out spin–orbit coupling, which hardly changes the ground state's gap. DD-RSH-CAM's share of exact exchange falls from 100% at short range to 50% at long range, which is the inverse of the crystal's electronic permittivity, and is half way between at 0.3 Å. Where a band edge is made of d levels whose shell isn't full, DD-RSH-CAM's gap can be far too wide: by 1 to 3 eV in the monoxides from MnO to NiO (Liu et al., 2020, J. Phys.: Condens. Matter 32, 015502). In our tests it is 0.7 eV too wide in TiO₂, whose shell is empty, and in LiCoO₂, whose cobalt has no moment, it is 6.5 eV where HSE06 gives 4.2.", "Each charge's spin was chosen at a k-point that splits degenerate levels, and in PBEsol unless another came close there, so a higher one may be the true one. Only its likeliest places were calculated, so a lower one may have been missed. Only the nearest neighbours are listed, so longer bonds may be left out.", "The remaining notes are on the crystal's structure and ground state.", "The gap of a halide in r²SCAN is typically 25 to 35% too narrow, by our tests."], "caution": "Some of these results are doubtful; see the notes after them.", "structure": {"cell": {"a": 11.526, "b": 5.476, "c": 8.376, "beta": 97.25}, "sites": [["Na", "2a", 0, 0, 0], ["Na", "4i", 0.164, 0, 0.4278], ["Na", "4i", 0.2777, 0, 0.8456], ["Hf", "4i", 0.4268, 0, 0.2558], ["F", "2d", 0, 0.5, 0.5], ["F", "8j", 0.0619, 0.2618, 0.2498], ["F", "8j", 0.1337, 0.2741, 0.9303], ["F", "8j", 0.1814, 0.2624, 0.6429]], "relaxed_in": "r²SCAN", "starting_structure": "a measured one from the Crystallography Open Database"}, "values": {"host_band_gap_eV": 13.54, "stable_charges": [1, 0, -1], "further_charges_may_be_stable": true, "transition_levels": [{"charges": "+1/0", "above_valence_band_eV": 2.35, "below_conduction_band_eV": 11.2}, {"charges": "0/-1", "above_valence_band_eV": 5.3, "below_conduction_band_eV": 8.25}]}, "ground_state": {"method": "r²SCAN", "program": "our DFT code", "energy_above_hull_meV_per_atom": 0, "magnetic_order": "none"}, "notes_on_the_results": {"notes": ["As the Fermi level rises through the gap, the defect's charge goes from +1 to 0, then −1. (+1/0) lies 2.35 eV above the valence-band top and 11.20 eV below the conduction-band bottom. (0/−1) lies 5.30 eV above the valence-band top and 8.25 eV below the conduction-band bottom.", "Counting from the valence-band top, the study from r²SCAN's energies, in HSE06's gap of 9.0 eV, has (0/−1) at 3.52 eV. That puts (0/−1) 5.50 eV below HSE06's conduction-band bottom. That study's energy at a charge of 0 isn't plain r²SCAN's, whose self-interaction tends to spread a carrier. The trapped hole's energy is taken from its orbital, as calculated in the same structure without that carrier.", "At a charge of −1, it has 1 Hf at 2.14 Å, 4 Na at 2.22 to 2.54 Å and 4 F at 2.45 Å. At a charge of 0, with one unpaired electron and 92% of the atoms' spin on one F, it has 8 F at 2.32 to 2.63 Å, 5 Na at 2.40 to 2.80 Å and 1 Hf at 2.74 Å. At a charge of +1, it has 2 F at 1.73 Å.", "At a charge of +1, DD-RSH-CAM leaves a force of 2.9 eV/Å, net of any in the perfect cell, on an atom, so that state might gain up to some tenths of an eV by relaxing. With self-interaction taken out, the study in r²SCAN traps a hole 3.52 eV from the valence-band top, at a charge of 0. Methods can differ by half an eV or more on such a carrier, even on one structure.", "No starting structure put a second hole into the first one's distortion, so a state with two may lie lower than any here, which would deepen its level or add one.", "In the study in r²SCAN, the last hole at a charge of +1 is bound hardly more deeply, if at all, than one that traps itself in the perfect crystal, which gains 1.98 eV with its self-interaction avoided. So it may belong or pass to the host, and that charge may not be stable."], "on_the_method": {"known_error": "This sort of defect wasn't checked systematically, but donors' levels deeper than 0.1 eV were 0.4 eV from measured ones on average, and anion vacancies' 0.2 eV."}}, "run_times": {"this_property": ["Our DFT code, r²SCAN DFPT permittivity and Born charges with their ground state (20 atoms, 36 k-points, further k-points of its own for the field's response): 16 s on 16 vCPUs (AMD EPYC).", "Our DFT code, RPA@r²SCAN dielectric matrix at one q-point with its ground state (20 atoms, 3 k-points, 1,094 empty bands, 150 eV screening cutoff): 17 s on 16 vCPUs (Intel Xeon).", "Our DFT code, DD-RSH-CAM single point (20 atoms, 30 k-points): 88 s on 16 vCPUs (Intel Xeon).", "Our DFT code, DD-RSH-CAM's screened stand-in single point with band energies (20 atoms, 30 k-points, bands at 2 k-points): 1.8 min on 16 vCPUs (Intel Xeon).", "Our DFT code, r²SCAN single point (20 atoms, 36 k-points): 10 s on 4 vCPUs (Intel Xeon).", "Our DFT code, HSE06 single point with band energies (20 atoms, 30 k-points, bands at 2 k-points): 86 s on 16 vCPUs (Intel Xeon).", "Our DFT code, r²SCAN single point with band energies (20 atoms, 72 k-points, bands at 4 k-points): 13 s on 4 vCPUs (Intel Xeon).", "Our DFT code, r²SCAN DFPT Γ-point phonons, permittivity and Born charges with their ground state (20 atoms, 36 k-points, further k-points of its own for the field's response): 45 s on 16 vCPUs (Intel Xeon).", "pydefect, finite-size charge corrections, 22 runs: 1 to 3 s each on 4 vCPUs (AMD EPYC), summing to 47 s.", "Its runs, timed or not, include those on the perfect crystal, and the semilocal search for the defect's structures."]}}